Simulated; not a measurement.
{"formula": "K4MgF6", "space_group": "R-3c", "property": "relaxed structure and formation energy", "method": {"name": "r²SCAN", "program": "dft", "known_error": "On oxides and halides in our tests, it missed measured formation enthalpies by 0.07 eV per atom and volumes by 1% on average. Its competing phases and elements may have used any of our builds. Put on one zero, their energies agreed within 0.13 meV per atom in nine of ten, but about one magnetic run in fifty ended in another state."}, "notes": ["A learned potential took the relaxation's first steps, and DFT finished it. No distortion of lower symmetry was looked for, except any that an order of spins or orbitals brings, so the crystal may be unstable against one.", "The hull is built from a list of measured and predicted phases of these elements, in the same method. Most of those were relaxed by a learned potential and then loosely by DFT, which in a few left the potential's cell as it was.", "A label such as K1 counts that element's sites, in the structure's order.", "The formation energy is relative to bcc K, hcp Mg and F₂ molecules.", "Our list of phases has no other structure of this formula, so none was compared.", "The gap of a halide in r²SCAN is typically 25 to 35% too narrow, by our tests."], "structure": {"cell": {"a": 9.972, "c": 12.529}, "sites": [["K", "6a", 0, 0, 0.25], ["K", "18e", 0.3629, 0, 0.25], ["Mg", "6b", 0, 0, 0], ["F", "36f", 0.0224, 0.1745, 0.4069]], "relaxed_in": "r²SCAN", "before_relaxation": {"source": "a calculated one from the Alexandria database", "space_group": "R-3c", "cell": {"a": 10.194, "c": 12.704}, "sites": [["K", "6a", 0, 0, 0.25], ["K", "18e", 0.3627, 0, 0.25], ["Mg", "6b", 0, 0, 0], ["F", "36f", 0.0239, 0.1741, 0.4066]]}}, "values": {"formation_energy_eV_per_atom": -3.2, "energy_above_hull_meV_per_atom": 27, "cohesive_energy_eV_per_atom": 4.14, "band_gap_eV": 7.01, "gap_is_direct": true, "least_direct_gap_eV": 7.01, "density_g_per_cm3": 2.72, "volume_Å3_per_atom": 16.35, "magnetic_order": "none", "dimensions_of_bonding": 3, "is_polar": false, "nearest_neighbours_Å": {"Mg–F": 2.01, "K–F": 2.56}, "neighbours": {"K1": "6 F at 2.56 Å", "K2": "8 F (4 at 2.70, 2 at 2.80 and 2 at 2.83 Å)", "Mg": "6 F at 2.01 Å [MgF₆ octahedron]", "F": "1 Mg at 2.01 Å and 5 K at 2.56 to 2.83 Å"}, "shortest_distances_of_other_pairs_Å": {"K–Mg": 3.13, "K–K": 3.62}, "lowest_mixture_of_other_formulas": [{"formula": "K2MgF4", "space_group": "I4/mmm", "share_of_atoms": 0.636, "formation_energy_eV_per_atom": -3.397, "structure_is_from": "the Materials Project"}, {"formula": "KF", "space_group": "Fm-3m", "share_of_atoms": 0.364, "formation_energy_eV_per_atom": -2.929, "structure_is_from": "the Materials Project"}], "energy_above_that_mixture_meV_per_atom": 27}, "notes_on_the_results": {"notes": ["The relaxed crystal is itself among the listed phases, one from Alexandria.", "No moments survive from a start with parallel spins.", "The band gap is direct, at Γ. The valence bands are as high at the zone-boundary point k = (0, 0.5, 1), to within 0.01 eV. Here k is in the reciprocal axes of the conventional cell."]}, "run_times": {"relaxation_and_ground_state": ["The learned potential PET-MAD, first guess at the structure, which DFT may not use (22 atoms): 18 s on 4 vCPUs (AMD EPYC).", "r²SCAN single point, 2 runs (22 atoms): 22 s (32 k-points, spin-polarised) and 30 s (108 k-points) on 4 vCPUs (Intel Xeon).", "r²SCAN relaxation (22 atoms, 32 k-points, 5 steps): 5 s on 16 vCPUs (AMD EPYC).", "r²SCAN single point with band energies, 2 runs (22 atoms, 32 k-points): 5 s (bands at 42 k-points) and 17 s (bands at 37 k-points) on 16 vCPUs.", "Together these used 12 vCPU-minutes."]}}